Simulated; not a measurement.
{"formula": "Sr8GaAl2", "space_group": "C2/m", "property": "magnetic moments under pressure", "method": {"name": "r²SCAN, from cells of slightly less and more volume with the shape and atoms relaxed, at 0 K", "program": "dft", "known_error": "In our tests of r²SCAN on three strongly magnetic metals, the net moment's fall with pressure was within 12% of the measured one in two of them, but three times too small in YFe₂, and in 29 crystals whose d ln m/d ln V was 1 or more, another meta-GGA found no magnetic order in half, and typically differed by a factor of two in the rest."}, "caution": "The crystal's structure or ground state is in some doubt; see the notes after the results.", "structure": {"cell": {"a": 20.214, "b": 5.733, "c": 7.932, "beta": 109.2}, "sites": [["Sr", "4i", 0.0965, 0, 0.4373], ["Sr", "4i", 0.1637, 0, 0.958], ["Sr", "4i", 0.2939, 0, 0.6937], ["Sr", "4i", 0.472, 0, 0.2064], ["Ga", "2a", 0, 0, 0], ["Al", "4i", 0.3191, 0, 0.3002]], "relaxed_in": "r²SCAN", "starting_structure": "a calculated one from the Alexandria database"}, "values": {"log_moment_slope_with_log_volume": 2.03, "hydrostatic_bulk_modulus_GPa": 19.2}, "ground_state": {"method": "r²SCAN", "program": "dft", "energy_above_hull_meV_per_atom": 23, "magnetic_order": "ferromagnetic", "kind_of_order_is_decided_in_this_method": false}, "notes_on_the_results": {"notes": ["With 2% less and more volume (steps of 0.02 in ln V), and the shape and atoms relaxed, in the same magnetic order, the pressure changes by +0.40 and −0.37 GPa, which is a bulk modulus of 19.2 GPa. Each 1% of volume changes a by 0.46%, b by 0.21% and c by 0.28%, and the angles too.", "The integral of the spin density's size, which is 0.21 μB per atom, changes by −3.94% when squeezed and by +4.17% when stretched, so d ln m/d ln V is 2.03. The net moment changes by −0.002 and +0.002 μB per formula unit.", "The remaining notes are on the crystal's structure and ground state.", "The magnetic order is undecided, since the lowest states are too close to rank with confidence. DFT often gives a metal weak moments that the real one lacks, so this one's may not be real."]}, "run_times": {"this_property": ["r²SCAN relaxation in a fixed cell, 9 runs (11 atoms, 243 k-points, spin-polarised): from 32 s (1 step) to 1.9 min (3 steps) on 16 vCPUs (AMD EPYC), summing to 12 min."]}}